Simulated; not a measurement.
{"step": "CO2* → CO* + O*", "covered_by": "CO*, 8 in the cell, or 7.8 a nm²", "face": "Ir(111)", "about": "Part of a network of reactions for the thermal atomic layer deposition of Ir on itself. The slab was cut from the crystal at rev-vdW-DF2's lattice (a = 3.859 Å), and is 11.1 Å thick, with its lowest 67% of atoms held. In rev-vdW-DF2's tests of this slab with Cl, CO and an adatom, a finer k-mesh than the energies' moved an energy of adsorption by up to 0.02 eV (1.0%), a wider cell (where the site was the same) by 0.05 eV (2.3%), and more held layers by 0.06 eV (2.9%), where the percentages are of those energies' mean size.", "method": "Plane-wave PAW DFT in our DFT code. rev-vdW-DF2 made the structures and vibrations, from starts that learned potentials proposed, and r²SCAN+rVV10, optB88-vdW and RPBE are single points on those structures. optB88-vdW is close kin to rev-vdW-DF2, so their agreement shows little. RPBE has no dispersion, so it binds large fragments too weakly, to the slab and to each other. A star marks what is adsorbed. Energies are electronic, with no zero-point energy unless they say so. PET-MAD ran with D3 dispersion. The slab is Ir96, with its lowest 64 atoms held, in a cell of 1.03 nm² by 27.5 Å, with a dipole correction. Its k-mesh is 2×2 shifted for structures and 3×3 shifted for energies, which are extrapolated from a Gaussian smearing of 0.2 eV. Each energy had a search for lower electronic states. rev-vdW-DF2's also tested for a magnet, and the other methods have spin only where it found one. In a bond or a structure the slab's atoms are marked (s) and the layer's (l), and z is from the slab's highest atom under the layer alone. Atoms count as bonded within 1.22 times the sum of their covalent radii plus 0.1 Å, and hollows of different stacking aren't told apart. Wavenumbers are with the slab held still, so by the reduced mass the stretch of a bond to one of its atoms is too low, by up to about half where that atom is much the lighter. The layer is held still too, so the stretch of a heavy atom's bond to one of its light atoms can be several times too low. The layer's copies are spectators, and whatever the equation names is added to them. Every structure has that same count, which stay whole on the slab but are arranged anew, and its energy is taken against the layer alone, as its own search arranged it, which needn't be the lowest way. What is added can squeeze the spectators into the rest of a small cell, which can cost more than on a wide face at this coverage. Only a metal atom that is added, bare or in a complex, may bond to spectators, and not if one of its ligands is their like. Any other bond to one counts as another species, and so as another step. Whether such a layer would form, or last at a process's temperature, isn't tested here. Each reactant and product is at its lowest found, in a cell of its own with the whole layer.", "the_layer_alone_in_rev-vdW-DF2": {"copies_by_their_bonds": {"C to 1 Ir": 8}}, "search": "The learned potential PET-MAD began 18 scans and 40 guesses with the bonds half made, tried tops in 64 further arrangements of the spectators, and refined the lowest. DFT tried 3 of its lowest paths, and a lower one may exist. Moves between sites, of the spectators too, are taken to be faster than the step.", "known_errors": ["Against 15 barriers of small molecules on Ru, Rh, Ir and NiAl, derived from measurements (three are those of functionals that match molecular beams, one of them RPBE), the mean absolute error was 0.41 eV (46% of the mean size) in rev-vdW-DF2, 0.50 (55%) in r²SCAN+rVV10, 0.35 (39%) in optB88-vdW and 0.16 (18%) in RPBE. On average rev-vdW-DF2 put the 7 from the gas 0.56 eV (77%) too low, the 5 splittings on the surface 0.29 eV (31%) too low and the 3 recombinations 0.28 eV (22%) too high. In rev-vdW-DF2, 29 differences between them of over 0.2 eV (0.87 on average) were 58% off, and 86% had the right sign. So rev-vdW-DF2 missed our pass mark (0.2 eV and 25%, with differences under 50% off and 85% right in sign). RPBE met it. Trends between faces are barely tested. No measured case had a halogen, a precursor or a large ligand, or was on Mo or a silicide.", "That check is of clean faces. Among spectators only two values were checked, water's binding among O on Ru and CO's barrier to burning among O on Rh (with 0.44 of a layer, against the measured 0.5), and the mean absolute error was 0.18 eV (20% of the mean size) in rev-vdW-DF2, 0.33 (37%) in r²SCAN+rVV10, 0.18 (21%) in optB88-vdW and 0.27 (30%) in RPBE. These are too few for a pass.", "A lower arrangement may exist. A fragment that is no step's reactant has seldom had such a start.", "Of 161 random states and tops on covered faces, a search twice as long from another seed found one lower by over 0.1 eV for 29 (18%), by 1.12 eV at most, and only a higher one for 25. It found one for 1 of the 2 that had none.", "In 14 random cases with no spin in the narrower cells, VASP's r²SCAN+rVV10 gave the saddles' heights over their two ends within 0.008 eV of this program's on average (1.0% of their mean size), and 0.04 eV at worst."], "outcome": "The top is a saddle that was converged on DFT's forces, with a negative curvature along its mode. DFT relaxations from its two sides gave the structures before and after it. Those could stop at 0.05 eV/Å, so either may be a shelf and no true minimum.", "top_above_the_reactants_eV": {"covered": {"rev-vdW-DF2": 0.97, "r²SCAN+rVV10": 0.86, "optB88-vdW": 1.06, "RPBE": 1.82, "range": "0.96 eV, 82% of their mean size (0.20 eV without RPBE)"}, "clean": {"rev-vdW-DF2": 0.49, "r²SCAN+rVV10": 0.42, "optB88-vdW": 0.55, "RPBE": 0.99}}, "top_above_the_free_molecule_eV": {"covered": {"rev-vdW-DF2": 0.81, "r²SCAN+rVV10": 0.61, "optB88-vdW": 0.81, "RPBE": 2.01, "range": "1.40 eV, 132% of their mean size (0.20 eV without RPBE)", "signs": "agree"}, "clean": {"rev-vdW-DF2": 0.32, "r²SCAN+rVV10": 0.16, "optB88-vdW": 0.32, "RPBE": 1.09}}, "top_above_the_products_eV": {"covered": {"rev-vdW-DF2": 1.0, "r²SCAN+rVV10": 1.09, "optB88-vdW": 1.01, "RPBE": 1.02, "range": "0.09 eV, 9% of their mean size (0.09 eV without RPBE)"}, "clean": {"rev-vdW-DF2": 1.28, "r²SCAN+rVV10": 1.42, "optB88-vdW": 1.3, "RPBE": 1.35}}, "reaction_energy_eV": {"covered": {"rev-vdW-DF2": -0.03, "r²SCAN+rVV10": -0.24, "optB88-vdW": 0.05, "RPBE": 0.8, "range": "1.04 eV, 371% of their mean size (0.29 eV without RPBE)", "signs": "differ"}, "clean": {"rev-vdW-DF2": -0.8, "r²SCAN+rVV10": -0.99, "optB88-vdW": -0.75, "RPBE": -0.36}}, "rise_of_the_top_from_the_clean_face_eV": {"rev-vdW-DF2": 0.49, "r²SCAN+rVV10": 0.45, "optB88-vdW": 0.49, "RPBE": 0.92, "range": "0.47 eV, 80% of their mean size (0.04 eV without RPBE)", "signs": "agree"}, "rates": {"about": "By transition-state theory, at kT/h over the highest in free energy of the top and the two sides, with no tunnelling, diffusion or count of equivalent paths. Where two fragments meet, a constant is per site, and is to be multiplied by both coverages. The adsorbate's atoms vibrate harmonically on a rigid slab, with imaginary modes and those under 50 cm⁻¹ raised to that, which understates the entropy of what is loosely bound. They leave out the layer's own vibrations and the entropy of its arrangements.", "°C": [200, 300, 400], "forward": {"rev-vdW-DF2_zero_point_change_to_the_top_eV": -0.07, "rev-vdW-DF2_prefactor_over_the_top_at_300_°C_per_s": "1.1e+11", "log10_rate_constant_per_s": {"rev-vdW-DF2": [1.4, 3.1, 4.3], "r²SCAN+rVV10": [2.6, 4.1, 5.1], "optB88-vdW": [0.4, 2.3, 3.6], "RPBE": [-7.7, -4.4, -2.1], "range": [10.3, 8.5, 7.2], "range_without_RPBE": [2.2, 1.8, 1.5]}}, "backward": {"rev-vdW-DF2_zero_point_change_to_the_top_eV": -0.03, "rev-vdW-DF2_prefactor_over_the_top_at_300_°C_per_s": "4.9e+12", "log10_rate_constant_per_s": {"rev-vdW-DF2": [2.3, 4.2, 5.5], "r²SCAN+rVV10": [1.3, 3.3, 4.7], "optB88-vdW": [2.2, 4.1, 5.4], "RPBE": [2.1, 4.0, 5.3], "range": [1.0, 0.9, 0.8], "range_without_RPBE": [1.0, 0.9, 0.8]}}, "from_the_gas": {"about": "Of an ideal gas that is trapped at every collision, and then either leaves or takes this step, on 15 sites a nm². It assumes a free way to where the path begins, which may be a ready hole in the layer, so the real chance may be orders of magnitude lower.", "collisions_per_site_and_s_at_10_Pa": [12000.0, 11000.0, 10000.0], "log10_chance_per_collision_if_the_way_in_is_free": {"rev-vdW-DF2": [-11.7, -10.2, -9.1], "r²SCAN+rVV10": [-9.7, -8.5, -7.6], "optB88-vdW": [-11.8, -10.2, -9.1], "RPBE": [-24.5, -20.7, -18.1], "range": [14.8, 12.2, 10.5], "range_without_RPBE": [2.1, 1.7, 1.5]}}}, "in_rev-vdW-DF2": {"apart": {"CO2*": "it lies clear of the slab", "CO*": "C to 1 Ir", "O*": "O to 3 Ir"}, "along_the_path": {"before": {"eV_against_the_top_on_the_structures_mesh": -0.27, "parting_C2–O3_Å": 1.38, "bonded": "C to 1 Ir; O to 2 Ir"}, "top": {"eV_against_the_top_on_the_structures_mesh": 0.0, "parting_C2–O3_Å": 1.83, "bonded": "C to 1 Ir; O to 2 Ir"}, "after": {"eV_against_the_top_on_the_structures_mesh": -0.98, "parting_C2–O3_Å": 2.87, "bonded": "C to 1 Ir; O to 3 Ir"}}, "at_the_top": {"bonds_to_the_slab_Å": {"C2–Ir(s)": [1.97], "O3–Ir(s)": [2.08, 2.08]}, "own_bonds_Å": {"O1–C2": 1.17}, "bader_charge_e": -0.74, "bader_charges_e": {"O1": -1.08, "C2": 1.08, "O3": -0.74}, "work_function_eV": {"the_layer_alone": 6.23, "with_it": 6.41}, "wavenumbers_cm-1": "399i 79 176 265 335 423 482 583 1903", "to_the_nearest_spectators_Å": ["C2–C(l) 3.20", "C2–C(l) 3.24", "O3–C(l) 3.24"], "structure_Å": "O1 0.00 0.00 2.87; C2 -0.17 0.11 1.72; O3 -1.71 1.02 1.37; Ir(s) 0.38 -0.20 -0.15; Ir(s) -0.98 2.11 -0.24; Ir(s) -2.30 -0.17 -0.24; C(l) 3.03 -0.04 1.81; C(l) 1.42 -2.71 1.82; C(l) -2.50 4.13 1.80"}}, "notes": ["In RPBE the reactant lies above the free molecule at this structure, so barriers and rates from that state mean little there."], "run_times": ["a search for a fragment's layers with the learned potential PET-MAD (136 atoms): 3,047 s on 16 vCPUs (AMD EPYC).", "anneals by molecular dynamics, and relaxations with a learned potential, and not DFT (112 atoms): 83 s on one shared H100.", "relaxations with a learned potential, and not DFT (112 atoms): 2 s on one shared H100.", "rev-vdW-DF2 relaxation of a slab in our DFT code, 5 runs (112 atoms): 79 to 107 s each on 16 vCPUs (AMD EPYC, Intel Xeon).", "rev-vdW-DF2 single point on a slab in our DFT code, with a search for lower electronic states, 3 runs (112 to 115 atoms): 47 to 1,034 s each on 16 vCPUs (AMD EPYC, Intel Xeon).", "a search for a fragment's poses with the learned potential PET-MAD (99 atoms): 203 s on 16 vCPUs (AMD EPYC).", "a search for a step's saddles with the learned potential PET-MAD, 2 runs (99 to 115 atoms): 1,035 to 1,141 s each on 16 vCPUs (AMD EPYC).", "a search for a fragment's poses among spectators with the learned potential PET-MAD (115 atoms): 643 s on 16 vCPUs (Intel Xeon).", "rev-vdW-DF2 search for a saddle and its ends in our DFT code, with the learned potential PET-MAD choosing the steps (115 atoms): 3,258 s on 16 vCPUs (Intel Xeon).", "r²SCAN+rVV10 single point on a slab in our DFT code, with a search for lower electronic states, 2 runs (112 to 115 atoms): 358 to 481 s each on 16 vCPUs (AMD EPYC, Intel Xeon).", "optB88-vdW single point on a slab in our DFT code, with a search for lower electronic states, 2 runs (112 to 115 atoms): 72 to 103 s each on 16 vCPUs (AMD EPYC).", "RPBE single point on a slab in our DFT code, with a search for lower electronic states, 2 runs (112 to 115 atoms): 49 to 63 s each on 16 vCPUs (AMD EPYC).", "rev-vdW-DF2 force constants of an adsorbate by finite differences in our DFT code (115 atoms): 1,502 s on 16 vCPUs (Intel Xeon)."]}